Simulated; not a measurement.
{"material": "amorphous SiO₂/largely crystalline HfO₂ with an oxide layer of 75% Nb and 25% Ba", "family": "dipole layers between amorphous silica and largely crystalline hafnia", "design": {"dopant": "Nb", "codopant": "Ba", "share": 25}, "added_cations_1e14_per_cm2": {"Ba": 1.81, "Nb": 5.44}, "method": "Learned potentials made this structure. NEP89 quenched the two films, and PET-MAD relaxed them, and then, with every mass set to 25 u, melted the middle of the stack at 5000 K, held it at 3200 K for 4.5 ps, cooled it to 1400 K in 9 ps and then to 100 K, and relaxed it. r²SCAN at 500 eV (PAW, Γ point, dipole correction) then relaxed it for up to 12 steps, towards 0.12 eV/Å. Atoms tagged 0 stayed where the potentials put them, and those tagged 2 moved as one body. The undoped stacks' and crystalline oxides' values were calculated beforehand in the DFT code, with the same PAW files. A threshold shift is the vacuum step of a blank, which is the same stack with a layer of HfO₂, less this stack's.", "check_against_measurements": "This method missed its check: for six elements, differences between mean shifts were 0.32 V off, where 0.25 was allowed and predicting no change gives 0.44. That supports a large change's direction, and not its size. The other quantities are unchecked. No measured shift was compared for Ba. No measured shift was compared for Nb.", "limits": "There is no silicon channel, gate metal or fixed charge, and the layer was put at the interface by hand. The potentials have no explicit long-range electrostatics. PET-MAD's energies favour large dipoles more than r²SCAN's do, so it probably exaggerates differences between layers. The slab's free faces can set its gap. The melt's height is fixed by an assumed volume for each oxide, which the added thickness mostly repeats.", "note": "This is one small glass. Its step scatters from glass to glass by 0.6 to 1.2 V, depending on the layer, so only the mean of many is a prediction. A state's shares are as the DFT code divides it among the atoms, and another division would give other shares.", "zero_of_the_shifts": "The blank only adds HfO₂ to HfO₂, which should shift nothing, yet its vacuum step lies 0.26 ± 0.05 V from that of the stack with no layer, for an unknown cause. So the zero of these shifts is unsure by about that much, and those from the blank were mostly more negative than the measured ones.", "threshold_shift_of_all_cells_V": {"mean": -0.672, "standard_error": 0.066, "cells": 127, "mean_from_the_stack_with_no_layer": -0.406}, "r2SCAN": {"vacuum_step_hafnia_less_silica_eV": -1.542, "slab_gap_eV": 2.827, "highest_filled_state_shares": {"O": 0.95, "Si": 0.03, "Hf": 0.0, "Ba": 0.01, "Nb": 0.0}, "lowest_empty_state_shares": {"O": 0.32, "Si": 0.01, "Hf": 0.03, "Ba": 0.0, "Nb": 0.65}, "threshold_shift_V": 0.146, "largest_force_left_eV_per_angstrom": 0.113, "dopants": {"Ba": {"effective_coordination_number": 6.31, "oxygen_bond_angstrom": 2.789, "share_of_its_oxygens_on_Si": 0.13, "share_of_its_oxygens_on_Hf": 0.87}, "Nb": {"effective_coordination_number": 4.54, "oxygen_bond_angstrom": 1.914, "share_of_its_oxygens_on_Si": 0.25, "share_of_its_oxygens_on_Hf": 0.58}}, "Si_O_Si_bridges": 43, "oxygens_on_one_Si": 10, "O_O_bonds": 0}, "structure_from_the_learned_potentials": {"cell_angstrom": [10.5, 10.5, 30.0], "elements": "O O Si O Si O O O O O Si Si O O O O O O O Si O O Si O O O O O Si O O O O Si O Si O Si O O Si O O O Si O O O Si O Si Si Si Si Si O O O O O O O O O Si Si Si Si O Si O Si O O O Hf O O O O O O O Hf Hf O O O O O Hf Hf O O O O O O Hf Hf O O Hf O Hf O O Hf Hf O Hf Hf O O Hf O Hf O O Hf O O O O O O Hf O Hf O O Hf O O O Hf O Hf Hf O O Hf Hf O O Ba Nb Nb O O Nb O O O O Nb O O O O Nb O O Ba O O O Nb O", "tags": "1110110010000111110001001100101010111010100110110100000000110000011111112122121211122221112122111121111112211221122212222121222211221112112221121111111111111111111111111", "positions_angstrom": [[5.064, 1.448, 17.733], [10.262, 4.563, 9.703], [1.198, 0.655, 9.411], [2.556, 7.418, 8.886], [3.005, 1.578, 11.666], [10.149, 0.296, 12.72], [2.048, 0.667, 8.059], [3.734, 3.728, 6.125], [1.248, 9.624, 9.99], [0.396, 8.59, 7.841], [4.088, 7.032, 8.535], [5.14, 9.681, 7.006], [4.251, 5.845, 7.448], [9.213, 3.934, 15.658], [4.182, 0.494, 11.086], [7.272, 4.113, 12.922], [0.333, 7.149, 10.16], [1.072, 5.136, 11.871], [7.866, 5.01, 7.736], [4.957, 4.532, 6.81], [5.914, 10.472, 8.208], [8.252, 10.437, 9.47], [1.022, 4.642, 8.699], [4.654, 8.32, 7.746], [2.224, 4.091, 14.262], [6.22, 9.211, 10.406], [7.579, 8.41, 8.037], [7.849, 2.363, 8.476], [9.185, 1.59, 12.549], [9.134, 9.117, 5.964], [1.193, 10.052, 15.491], [1.551, 3.405, 7.787], [7.124, 4.312, 10.152], [1.189, 8.236, 9.189], [5.885, 10.201, 12.856], [10.387, 5.734, 10.874], [4.419, 8.281, 11.858], [7.139, 3.821, 8.556], [3.641, 5.774, 11.856], [9.204, 5.132, 5.593], [2.577, 4.682, 11.293], [6.347, 9.361, 5.931], [3.873, 10.435, 6.333], [2.329, 4.876, 9.674], [5.125, 9.726, 11.51], [7.524, 7.031, 5.85], [6.298, 6.247, 11.889], [3.258, 3.233, 11.608], [2.306, 0.413, 6.475], [10.285, 1.326, 8.994], [7.704, 5.474, 6.188], [7.001, 9.549, 9.031], [0.225, 5.644, 5.981], [2.143, 3.384, 6.245], [7.676, 8.526, 6.411], [5.615, 3.677, 8.026], [6.231, 4.824, 5.781], [2.024, 1.841, 5.742], [4.966, 6.673, 9.8], [8.734, 1.948, 11.042], [0.423, 7.21, 5.525], [0.58, 5.734, 7.574], [1.295, 9.807, 5.809], [1.266, 4.502, 5.416], [0.193, 8.676, 6.25], [4.832, 6.764, 11.409], [7.406, 5.09, 11.558], [8.767, 1.452, 9.49], [8.91, 5.748, 11.553], [7.061, 10.424, 13.915], [1.797, 1.548, 10.576], [2.719, 4.79, 15.654], [9.271, 6.966, 22.749], [2.652, 1.134, 13.131], [7.521, 9.719, 24.523], [5.774, 8.43, 24.143], [4.996, 3.265, 19.614], [2.275, 4.446, 22.559], [4.036, 5.779, 20.89], [4.025, 2.036, 24.582], [8.132, 6.151, 14.475], [9.354, 9.373, 15.968], [1.886, 5.888, 18.665], [9.277, 3.187, 24.147], [0.523, 0.602, 23.049], [5.779, 4.438, 22.562], [0.527, 2.036, 24.576], [7.172, 4.222, 18.538], [0.179, 7.963, 13.722], [9.452, 6.721, 19.28], [9.272, 8.431, 24.142], [9.324, 4.854, 20.331], [4.018, 9.72, 24.517], [7.522, 7.278, 24.57], [7.38, 8.609, 17.432], [7.5, 1.452, 18.583], [3.974, 0.725, 20.839], [9.384, 9.57, 18.956], [7.523, 5.847, 23.043], [0.348, 10.042, 17.376], [4.5, 8.818, 17.039], [0.611, 0.723, 20.856], [5.778, 1.386, 19.868], [0.732, 7.99, 17.459], [5.781, 5.177, 19.946], [4.02, 7.28, 24.569], [4.023, 4.475, 24.515], [2.215, 9.97, 20.32], [8.644, 2.986, 17.69], [0.518, 9.721, 24.514], [4.021, 5.849, 23.043], [5.468, 3.552, 17.348], [7.416, 0.858, 20.988], [7.527, 2.034, 24.584], [4.024, 0.602, 23.055], [0.525, 4.477, 24.51], [5.602, 8.538, 20.732], [5.777, 9.689, 22.564], [2.274, 6.968, 22.745], [5.777, 3.184, 24.15], [2.276, 1.716, 22.761], [7.531, 5.526, 20.938], [5.773, 6.962, 22.753], [9.287, 2.903, 20.062], [2.27, 9.692, 22.559], [9.275, 4.441, 22.56], [2.276, 3.188, 24.145], [5.776, 1.713, 22.768], [5.93, 10.113, 17.25], [9.969, 1.378, 17.969], [9.274, 1.717, 22.763], [7.524, 0.599, 23.056], [0.641, 5.514, 20.963], [7.083, 2.936, 16.219], [5.823, 9.896, 19.33], [2.272, 8.432, 24.138], [9.081, 6.69, 16.698], [4.91, 6.885, 16.647], [0.522, 5.851, 23.037], [7.528, 4.475, 24.518], [9.267, 9.692, 22.563], [9.189, 0.925, 19.97], [2.219, 6.802, 20.376], [0.523, 7.281, 24.565], [5.931, 5.06, 15.726], [3.272, 1.046, 15.408], [0.396, 3.538, 14.666], [10.342, 9.572, 14.218], [7.899, 1.269, 13.512], [9.968, 2.898, 13.143], [8.208, 8.079, 19.175], [8.126, 9.15, 13.915], [1.977, 0.016, 18.435], [1.092, 8.365, 20.329], [7.7, 8.523, 20.85], [8.086, 7.834, 15.564], [3.57, 3.655, 16.464], [3.644, 8.379, 20.416], [6.371, 0.116, 15.368], [1.13, 5.073, 16.153], [7.469, 4.464, 14.796], [3.399, 6.241, 15.62], [9.964, 4.504, 18.316], [2.257, 3.128, 20.218], [0.768, 2.138, 15.603], [4.87, 5.44, 18.082], [6.259, 7.666, 15.391], [0.304, 6.21, 17.562], [6.215, 7.172, 19.367]]}, "structure_after_r2SCAN": {"cell_angstrom": [10.5, 10.5, 30.0], "elements": "O O Si O Si O O O O O Si Si O O O O O O O Si O O Si O O O O O Si O O O O Si O Si O Si O O Si O O O Si O O O Si O Si Si Si Si Si O O O O O O O O O Si Si Si Si O Si O Si O O O Hf O O O O O O O Hf Hf O O O O O Hf Hf O O O O O O Hf Hf O O Hf O Hf O O Hf Hf O Hf Hf O O Hf O Hf O O Hf O O O O O O Hf O Hf O O Hf O O O Hf O Hf Hf O O Hf Hf O O Ba Nb Nb O O Nb O O O O Nb O O O O Nb O O Ba O O O Nb O", "tags": "1110110010000111110001001100101010111010100110110100000000110000011111112122121211122221112122111121111112211221122212222121222211221112112221121111111111111111111111111", "positions_angstrom": [[5.243, 1.668, 17.595], [10.268, 4.556, 9.706], [1.208, 0.652, 9.411], [2.556, 7.418, 8.886], [3.056, 1.625, 11.612], [10.265, 0.402, 12.55], [2.048, 0.667, 8.059], [3.734, 3.728, 6.125], [1.265, 9.625, 9.992], [0.396, 8.59, 7.841], [4.088, 7.032, 8.535], [5.14, 9.681, 7.006], [4.251, 5.845, 7.448], [9.409, 4.128, 15.527], [4.212, 0.52, 11.033], [7.348, 4.149, 12.859], [0.334, 7.163, 10.152], [1.073, 5.165, 11.864], [7.866, 5.01, 7.736], [4.957, 4.532, 6.81], [5.914, 10.472, 8.208], [8.23, 10.456, 9.503], [1.022, 4.642, 8.699], [4.654, 8.32, 7.746], [2.426, 4.293, 14.098], [6.215, 9.184, 10.386], [7.579, 8.41, 8.037], [7.849, 2.363, 8.476], [9.31, 1.709, 12.46], [9.134, 9.117, 5.964], [1.279, 10.266, 15.346], [1.551, 3.405, 7.787], [7.111, 4.335, 10.135], [1.189, 8.236, 9.189], [5.994, 10.332, 12.754], [10.388, 5.75, 10.849], [4.465, 8.335, 11.908], [7.139, 3.821, 8.556], [3.628, 5.843, 11.848], [9.204, 5.132, 5.593], [2.592, 4.729, 11.282], [6.347, 9.361, 5.931], [3.873, 10.435, 6.333], [2.322, 4.911, 9.668], [5.161, 9.768, 11.487], [7.524, 7.031, 5.85], [6.297, 6.269, 11.884], [3.295, 3.281, 11.543], [2.306, 0.413, 6.475], [10.29, 1.296, 8.976], [7.704, 5.474, 6.188], [7.001, 9.549, 9.031], [0.225, 5.644, 5.981], [2.143, 3.384, 6.245], [7.676, 8.526, 6.411], [5.615, 3.677, 8.026], [6.231, 4.824, 5.781], [2.024, 1.841, 5.742], [4.963, 6.71, 9.81], [8.775, 2.047, 10.983], [0.423, 7.21, 5.525], [0.58, 5.734, 7.574], [1.295, 9.807, 5.809], [1.266, 4.502, 5.416], [0.193, 8.676, 6.25], [4.84, 6.816, 11.417], [7.413, 5.134, 11.514], [8.777, 1.459, 9.473], [8.906, 5.807, 11.495], [7.19, 10.56, 13.791], [1.823, 1.569, 10.552], [2.917, 5.008, 15.479], [9.446, 7.275, 22.565], [2.742, 1.204, 13.09], [7.696, 10.028, 24.339], [5.949, 8.739, 23.959], [5.169, 3.523, 19.439], [2.45, 4.755, 22.376], [4.221, 6.086, 20.713], [4.2, 2.345, 24.398], [8.285, 6.293, 14.298], [9.442, 9.602, 15.835], [2.085, 6.172, 18.49], [9.452, 3.496, 23.963], [0.698, 0.911, 22.865], [5.954, 4.747, 22.379], [0.702, 2.345, 24.392], [7.365, 4.459, 18.397], [0.227, 8.052, 13.749], [9.618, 6.95, 19.084], [9.447, 8.74, 23.958], [9.496, 5.115, 20.161], [4.193, 10.029, 24.333], [7.697, 7.588, 24.386], [7.523, 8.739, 17.282], [7.674, 1.658, 18.414], [4.131, 1.026, 20.652], [9.505, 9.82, 18.807], [7.698, 6.156, 22.859], [0.473, 10.264, 17.217], [4.689, 9.046, 16.878], [0.795, 1.022, 20.67], [5.947, 1.637, 19.7], [0.862, 8.225, 17.292], [5.964, 5.429, 19.782], [4.195, 7.59, 24.385], [4.198, 4.785, 24.331], [2.39, 10.26, 20.123], [8.837, 3.218, 17.552], [0.694, 10.03, 24.33], [4.196, 6.158, 22.859], [5.643, 3.776, 17.203], [7.588, 1.147, 20.821], [7.702, 2.343, 24.4], [4.198, 0.911, 22.871], [0.7, 4.786, 24.327], [5.762, 8.761, 20.593], [5.952, 9.998, 22.381], [2.449, 7.278, 22.561], [5.952, 3.493, 23.966], [2.451, 2.025, 22.577], [7.715, 5.816, 20.762], [5.948, 7.272, 22.569], [9.412, 3.162, 19.866], [2.445, 10.001, 22.375], [9.45, 4.75, 22.376], [2.451, 3.497, 23.961], [5.951, 2.022, 22.584], [6.135, 10.321, 17.135], [10.144, 1.611, 17.82], [9.449, 2.026, 22.579], [7.7, 0.908, 22.872], [0.811, 5.812, 20.78], [7.264, 3.129, 16.103], [6.016, 10.131, 19.207], [2.447, 8.742, 23.955], [9.268, 6.857, 16.511], [5.104, 7.111, 16.476], [0.697, 6.16, 22.854], [7.702, 4.784, 24.334], [9.442, 10.001, 22.379], [9.356, 1.178, 19.813], [2.392, 7.1, 20.2], [0.698, 7.59, 24.381], [6.126, 5.256, 15.611], [3.427, 1.168, 15.352], [0.587, 3.743, 14.504], [10.444, 9.722, 14.083], [8.043, 1.403, 13.445], [10.107, 2.999, 13.049], [8.366, 8.31, 19.045], [8.271, 9.31, 13.752], [2.138, 0.253, 18.228], [1.259, 8.657, 20.138], [7.862, 8.759, 20.723], [8.271, 7.992, 15.39], [3.758, 3.884, 16.316], [3.804, 8.68, 20.247], [6.521, 0.268, 15.242], [1.339, 5.286, 15.99], [7.648, 4.616, 14.68], [3.602, 6.458, 15.438], [10.196, 4.738, 18.164], [2.429, 3.435, 19.996], [0.997, 2.394, 15.49], [5.065, 5.69, 17.927], [6.449, 7.844, 15.193], [0.496, 6.426, 17.386], [6.368, 7.428, 19.23]]}, "run_times": ["melt and quench of 2 cells with the learned potential PET-MAD, 64 runs (169 atoms): 2,236 to 5,344 s each on 4 vCPUs (AMD EPYC, Intel Xeon).", "r²SCAN relaxation, 127 runs (169 atoms): 127 to 1,087 s each on 16 vCPUs (AMD EPYC, Intel Xeon).", "HSE06 single point, 4 runs (169 atoms): 777 to 958 s each on 16 vCPUs (Intel Xeon)."]}